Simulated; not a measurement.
{"formula": "Zr5Sn", "space_group": "P-62m", "property": "Bader charges", "method": {"name": "r²SCAN, with Bader's analysis of the density", "program": "our DFT code", "known_error": "In our tests on over 100 crystals, our DFT code's and VASP's mean charges of an element differed by 0.01 e in the median, and by about 0.3 e at most, in perchlorates, where our DFT code's match a calculation with all the electrons."}, "notes": ["Sites are numbered by element in the order of the structure's list, and are given only where an element's atoms differ by 0.05 e or more.", "A Bader charge is not an oxidation state: in a salt it's usually smaller, and in an alloy it also counts how the atoms share the space.", "Our own script averages the atoms' charges, and gives any maximum of the density on a bond between two like atoms of a non-metal or metalloid to those atoms.", "Electrons between the atoms, as in an electride, count as an atom's unless the density has a maximum there.", "The values leave out spin–orbit coupling."], "caution": "The crystal's structure or ground state is in some doubt; see the notes after the results.", "values": {"mean_charges_e": {"Zr": 0.29, "Sn": -1.47}, "charges_of_unlike_sites_e": {"Zr1": 0.24, "Zr2": 0.33}, "mean_basin_volumes_Å3": {"Zr": 21.6, "Sn": 29.2}}, "structure": {"cell": {"a": 5.561, "c": 5.135}, "sites": [["Zr", "2c", "1/3", "2/3", 0], ["Zr", "3g", 0.319, 0, 0.5], ["Sn", "1a", 0, 0, 0]], "relaxed_in": "r²SCAN", "starting_structure": "a calculated one from the Alexandria database"}, "ground_state": {"method": "r²SCAN", "program": "our DFT code", "energy_above_hull_meV_per_atom": 84, "magnetic_order": "none"}, "notes_on_the_results": {"notes": ["The remaining notes are on the crystal's structure and ground state.", "Another structure of this formula, one from Alexandria in space group Cmmm, lies 51 meV per atom below the crystal."]}, "run_times": {"this_property": ["Our DFT code, r²SCAN single point with Bader charges (6 atoms, 810 k-points): 13 s on 4 vCPUs (AMD EPYC)."]}}